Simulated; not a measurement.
{"formula": "Cu2ZnGaS4", "space_group": "I-42m", "property": "plasma frequency and Fermi velocity", "method": {"name": "r²SCAN", "program": "The DFT code and BoltzTraP2 26.3.1", "known_error": "In our tests on 28 metals, its plasma frequencies missed the measured ones by 13% in the median and were mostly too high, most of all in the magnets Fe and FeSn, at 1.7 and 2.6 times the measured."}, "notes": ["BoltzTraP2 interpolated the bands from 153 irreducible k-points. The sums over the Fermi surface are at 300 K, without spin–orbit coupling. The plasma frequency is Drude's, unscreened. All electrons are taken to have one mean free path λ, which isn't calculated. Correlations that make electrons heavier are left out."], "values": {"plasma_frequency_eV": 2.71, "rms_fermi_velocity_1e5_m_per_s": 2.77, "resistivity_times_mean_free_path_1e-16_ohm_m2": 21.1, "lowest_plasma_frequency_eV": 2.48, "highest_plasma_frequency_eV": 2.83, "resistivity_times_mean_free_path_along_best_axis_1e-16_ohm_m2": 19.6, "resistivity_times_mean_free_path_along_worst_axis_1e-16_ohm_m2": 24.7}, "structure": {"cell": {"a": 5.257, "c": 10.722}, "sites": [["Cu", "4d", 0, 0.5, 0.25], ["Zn", "2a", 0, 0, 0], ["Ga", "2b", 0, 0, 0.5], ["S", "8i", 0.2469, 0.2469, 0.3724]], "relaxed_in": "r²SCAN", "starting_structure": "a calculated one from the Alexandria database"}, "ground_state": {"method": "r²SCAN", "program": "dft", "energy_above_hull_meV_per_atom": 17, "magnetic_order": "none"}, "notes_on_the_results": {"notes": ["The plasma frequency is 2.83 eV in the ab plane and 2.48 along c, with a root mean square of 2.71. On their own k-mesh, these sums have 0.68 states per eV and atom at the Fermi level.", "The resistivity times λ is 19.6 × 10⁻¹⁶ Ω m² in the ab plane and 24.7 along c, with a harmonic mean of 21.1."]}, "run_times": {"this_property": ["r²SCAN single point with band energies, 2 runs (8 atoms, 288 k-points): 16 s (bands at 66 k-points) and 23 s (bands at 153 k-points) on 4 vCPUs (AMD EPYC).", "r²SCAN single point with band energies (8 atoms, 288 k-points, bands at 320 k-points): 18 s on 16 vCPUs (AMD EPYC).", "BoltzTraP2, band interpolation and Boltzmann transport, 2 runs (8 atoms, 3 bands): 2 s (66 irreducible k-points) and 2 s (153 irreducible k-points) on 4 vCPUs (AMD EPYC).", "Together these used 7.7 vCPU-minutes."]}}